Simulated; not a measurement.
{"property": "core-level binding energies and their shifts (XPS)", "surface": "bare In₀.₅Ga₀.₅As(110)", "species": "H2O2 (hydrogen peroxide), adsorbed whole. 1 of its O is bonded to 1 Ga of the surface.", "structure_from": "r²SCAN+rVV10 in our DFT code relaxed it, after a search with a learned potential. It's the lowest structure found in which the adsorbate stays whole, but the search also met a lower product of a reaction. In that functional it lies at -0.91 eV from the clean slab and the free adsorbate.", "series": ["Core levels after adsorption of oxidants on bare In₀.₅Ga₀.₅As(110), changing the oxidant", "Core levels after adsorption of H2O2 on the bare (110) faces of zinc-blende semiconductors, changing the compound"], "slab": "The slab was cut from the bulk crystal, with 5 atomic layers and a bare, relaxed back. The lowest 2 are held. Here its cell has 30 As, 15 In, 15 Ga, 2 O and 2 H in all, on 1.46 nm², which makes 0.69 of the added species per nm². The alloy is modelled as ordered, with alternate cube planes of In and Ga, so that the two alternate along the face's chains.", "definition": "A binding energy is the energy that takes one electron out of that atom's core shell, with the other electrons relaxed and the nuclei held, as in the main line of an X-ray photoelectron spectrum (XPS). It counts from the clean face's vacuum level, with the substrate's own lines held where they are on the clean face, as spectra are aligned in practice. A measured spectrum counts from the sample's Fermi level, and so lies several eV lower, so it's the distances between the lines here, the substrate's included, that compare with one. A shift is this line less the other, so that a positive one is a higher binding energy. Its initial-state part is the change in the depth of the shell's Kohn–Sham level without a hole, and its final-state part is the rest, which is negative where the hole is better screened. Satellites, multiplets and vibrations are left out.", "method": "Plane-wave PAW DFT in VASP 6.6.1, in r²SCAN, HSE06 and PBEsol, all on that one structure, with a cutoff of 450 eV, real-space projectors, Gaussian smearing of 0.05 eV, a shifted 2×2 mesh, and the Coulomb kernel cut off across the vacuum. The PAW files are As_GW, In_d, Ga_d, O and H. Each energy is the difference of two self-consistent total energies, with and without the hole (ΔSCF). The hole is spherical and has no spin, and the rest of the core is frozen. The runs have no spin. The electron leaves the slab. Our own classical correction turns the thin slab, with a hole in every cell, into a thick solid with one hole. It treats the hole as a charge in a layered dielectric (after Komsa and Pasquarello, Phys. Rev. Lett. 110, 095505, 2013), whose permittivity is the slab's own answer to a field in r²SCAN. With a hole the bands' fillings are held, with few or no empty bands, so VASP's warnings of too few bands and of their order are expected. The energy is minimised until a step gains under 3 meV, or for at most 16 steps (twice, if those still gain over 30), in PBEsol from the ground state's orbitals, and then in each other functional from the last one's. That aims at the state which grows out of the ground state, though where the hole pulls an empty level down, electrons can drift into it. HSE06 took one point of that mesh, plus r²SCAN's change from there to the whole mesh. Charges are Bader's, from critic2, and count the hole's own. They're only a rough guide to a shift, since a hole makes its atom's basin swell, and the border between two atoms of one element moves easily. So a species' gain of Bader electrons overstates what the hole draws from the slab, most of all where its atom is bonded to the surface. A bond here is a distance within about 0.4 Å of the sum of two covalent radii.", "scale": "The calculation gives only differences, so each functional is made to match one measured line of each element, which no shift depends on: O 1s at 539.9 eV in H2O gas (as given by Ozaki et al., 2016); Ga 2p3/2 at 1116.4 eV from the Fermi level in gallium (as given by the X-Ray Data Booklet), with HSE06 made to match r²SCAN on GaMe3 gas instead; As 3d5/2 at 41.7 eV from the Fermi level in arsenic (as given by the X-Ray Data Booklet), with HSE06 made to match r²SCAN on AsH3 gas instead; In 3d5/2 at 443.9 eV from the Fermi level in indium (as given by the X-Ray Data Booklet), with HSE06 made to match r²SCAN on InMe3 gas instead. ", "known_errors": "Our lab check was on bare and ended faces of Si, Ge, diamond and SiC, small organic molecules on Si and Ge, and bare III–V faces. r²SCAN missed 31 measured shifts between two lines of one element in one sample by 0.12 eV on average, or 25% of their mean size (HSE06 by 0.12 eV and PBEsol by 0.14 eV), and by 0.6 at most, and had the right sign in 24 of the 25 of 0.2 eV or more. It missed 6 distances between lines of unlike elements by 0.17 eV on average, or 0.06% (HSE06 by 0.16 eV and PBEsol by 0.24 eV), and by 0.3 at most. In a change of those from one species or surface to another it missed by 0.23 eV, or 25% of the changes' mean size. That met our own marks. It had no case like this one, with such a species on this sort of substrate, so these values' errors may be larger. The scale of Ga, As and In is set in a metallic crystal, and carries over to other materials less well. On such scales r²SCAN's binding energies of gases were off from measurements by -0.1 to +0.1 eV for Sn, -1.2 to -0.3 eV for Ti, -1.1 to -0.3 eV for Cr, +0.3 to +0.4 eV for Fe and +0.2 to +0.9 eV for Co (at most 0.3%), and no other element was tested. A distance between such a line and another element's has that error too, and shifts between like compounds should be surer. On the molecules by which we chose the PAW files, r²SCAN's shifts differed on average from those of all-electron PySCF, whose whole core relaxes, by 0.03 eV for O (2%; 8 molecules; 0.05 eV in the final-state part alone), 0.04 eV for Ga (2%; 4 molecules; 0.29 eV in the final-state part alone), 0.07 eV for As (3%; 3 molecules; 0.03 eV in the final-state part alone) and 0.04 eV for In (2%; 3 molecules; 0.08 eV in the final-state part alone). In tests on a few insulators and semiconductors, a line moved by 0.03 eV on average and 0.16 at most with the holes twice as far apart, at the same coverage (21 holes, in PBEsol); by 0.03 eV on average and 0.10 at most with a thicker slab (9 holes, in PBEsol); by 0.01 eV on average and 0.08 at most with a finer k-mesh (15 holes, in PBEsol); by 0.03 eV on average and 0.13 at most with a cutoff of 600 eV and exact projectors (9 holes, in r²SCAN). Between our thin slabs of one compound, the distance of the substrate's own lines from each other varies by up to about 0.4 eV (0.7 in SrTiO₃). No shift of a surface species from a free molecule was checked against measurements, and such a one also has the error of the face's vacuum level. The lines are for this coverage, and include the field of the species in the other cells. In three PBEsol tests outside metals, a quarter of the coverage moved a line by 0.14 to 0.37 eV, or 14 to 27% of the species' change to the vacuum level. A line also depends on its structure: bonds 0.02 Å shorter moved one molecule's Hf 4f by 0.22 eV.", "substrate": {"about": "Its own lines are of a hole on one atom near the clean slab's middle, which is only 4 Å under its outermost atoms, moved by their initial-state shifts to the mean of that element's atoms there.", "binding_energy_eV": {"In 3d5/2": {"r²SCAN": 449.01, "HSE06": 448.97, "PBEsol": 448.91}, "Ga 2p3/2": {"r²SCAN": 1121.79, "HSE06": 1121.81, "PBEsol": 1121.62}, "As 3d5/2": {"r²SCAN": 45.48, "HSE06": 45.52, "PBEsol": 45.56}}, "electronic_permittivity_in_the_slab's_middle_in_r²SCAN": 12.1, "change_of_the_vacuum_level_from_the_clean_face's_in_r²SCAN_eV": 0.13}, "lines": [{"line": "O 1s", "atom": "O1", "which_is": "O in H2O2, bonded to H and O, and to Ga of the surface", "atoms_like_it_with_itself": 1, "bond_lengths_ang": {"H": [0.99], "O": [1.45], "surface Ga": [2.15]}, "height_over_the_clean_face's_outermost_heavy_atom_ang": 1.0, "doubt": "Its energy was slow to settle, probably as electrons drifted into a level that the hole pulls down. So every functional's value may include some or all of that transfer, and a measured line may be split, or lie higher. ", "binding_energy_eV": {"r²SCAN": 538.64, "HSE06": 538.87, "PBEsol": 538.49}, "shifts": [{"from": "free H2O2's O bonded to H and O", "eV": {"r²SCAN": -2.24, "HSE06": -2.02, "PBEsol": -2.48}, "initial-state_part_in_r²SCAN_eV": 1.51, "final-state_part_in_r²SCAN_eV": -3.75}], "in_r²SCAN": {"bader_charge_without_and_with_the_hole_e": [-0.72, -0.53], "species'_gain_of_bader_electrons_with_the_hole": 0.57, "correction_for_the_hole's_images_already_included_eV": 1.99}}, {"line": "O 1s", "atom": "O2", "which_is": "O in H2O2, bonded to H and O", "atoms_like_it_with_itself": 1, "bond_lengths_ang": {"H": [0.99], "O": [1.45]}, "height_over_the_clean_face's_outermost_heavy_atom_ang": 1.7, "doubt": "Its energy was slow to settle, probably as electrons drifted into a level that the hole pulls down. So every functional's value may include some or all of that transfer, and a measured line may be split, or lie higher. ", "binding_energy_eV": {"r²SCAN": 537.71, "HSE06": 538.06, "PBEsol": 537.51}, "shifts": [{"from": "free H2O2's O bonded to H and O", "eV": {"r²SCAN": -3.16, "HSE06": -2.84, "PBEsol": -3.46}, "initial-state_part_in_r²SCAN_eV": 0.69, "final-state_part_in_r²SCAN_eV": -3.85}], "in_r²SCAN": {"bader_charge_without_and_with_the_hole_e": [-0.57, -0.43], "species'_gain_of_bader_electrons_with_the_hole": 0.65, "correction_for_the_hole's_images_already_included_eV": 2.02}}, {"line": "Ga 2p3/2", "atom": "Ga3", "which_is": "surface Ga bonded to 3 As, and to O of the species", "atoms_like_it_with_itself": 1, "bond_lengths_ang": {"As": [2.45, 2.45, 2.46], "species O": [2.15]}, "height_over_the_clean_face's_outermost_heavy_atom_ang": -0.6, "binding_energy_eV": {"r²SCAN": 1121.94, "HSE06": 1121.98, "PBEsol": 1121.76}, "shifts": [{"from": "the substrate's own line", "eV": {"r²SCAN": 0.15, "HSE06": 0.17, "PBEsol": 0.13}, "initial-state_part_in_r²SCAN_eV": -0.15, "final-state_part_in_r²SCAN_eV": 0.3}], "in_r²SCAN": {"bader_charge_without_and_with_the_hole_e": [0.82, 0.77], "correction_for_the_hole's_images_already_included_eV": 1.94}}], "agreement_of_the_functionals": {"shifts_whose_sign_they_agree_on": 3, "shifts_whose_sign_they_disagree_on": 0, "their_mean_span": "0.37 eV, or 20% of the shifts' mean size"}, "clean_face's_top_atoms'_binding_energies_in_r²SCAN_eV": ["Ga bonded to 3 As, 0.8 Å deep: 1121.99"], "structure": {"about": "In Å, with z along the outward normal. The atoms with lines are numbered, and the rest of the species and the slab's nearest atoms follow.", "cell_ang": [[10.16, 0.0, 0.0], [-0.061, 14.347, 0.0], [0.0, 0.0, 21.0]], "atoms": ["O1 0.00 0.00 0.00", "O2 -1.24 0.17 0.73", "Ga3 0.47 1.35 -1.61", "H 0.02 -0.96 -0.22", "H -1.93 -0.10 0.08", "As -0.50 -0.06 -3.37", "As -3.80 -1.23 -1.03", "As -0.45 3.51 -0.93", "As 2.88 1.51 -1.14", "As -0.46 -3.26 -1.20", "Ga 0.29 -2.39 -3.40", "In -3.12 -0.01 -3.30"]}, "run_times": ["the ground state of a slab in VASP, in PBEsol and then r²SCAN, with its answer to a field (64 atoms): 670 s on 16 vCPUs (Intel Xeon).", "the ground state of a slab in VASP, in PBEsol and then r²SCAN and then HSE06 (64 atoms): 1,311 s on 16 vCPUs (Intel Xeon).", "a core hole of a slab in VASP, in PBEsol and then r²SCAN, 3 runs (64 atoms): 458 to 634 s each on 16 vCPUs (AMD EPYC, Intel Xeon).", "a core hole of a slab in VASP, in PBEsol and then r²SCAN and then HSE06, 3 runs (64 atoms): 878 to 1,109 s each on 16 vCPUs (Intel Xeon)."]}